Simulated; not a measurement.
{"formula": "Ba3RuN3", "space_group": "P6_3/m", "property": "magnetic moments under pressure", "method": {"name": "r²SCAN, from cells of slightly less and more volume with the shape and atoms relaxed, at 0 K", "program": "dft", "known_error": "In our tests of r²SCAN on three strongly magnetic metals, the net moment's fall with pressure was within 12% of the measured one in two of them, but three times too small in YFe₂, and in 29 crystals whose d ln m/d ln V was 1 or more, another meta-GGA found no magnetic order in half, and typically differed by a factor of two in the rest."}, "notes": ["The remaining notes are on the crystal's structure and ground state.", "r²SCAN can give a metal moments that are too large, or that the real one lacks, and can choose the wrong order."], "caution": "The crystal's structure or ground state is in some doubt; see the notes after the results.", "structure": {"cell": {"a": 8.23, "c": 5.554}, "sites": [["Ba", "6h", 0.362, 0.0935, 0.25], ["Ru", "2c", "1/3", "2/3", 0.25], ["N", "6h", 0.1201, 0.6859, 0.25]], "relaxed_in": "r²SCAN", "starting_structure": "a calculated one from the Materials Project"}, "values": {"log_moment_slope_with_log_volume": 0.11, "hydrostatic_bulk_modulus_GPa": 46.5}, "ground_state": {"method": "r²SCAN", "program": "dft", "energy_above_hull_meV_per_atom": 0, "magnetic_order": "antiferromagnetic"}, "notes_on_the_results": {"notes": ["With 2% less and more volume (steps of 0.02 in ln V), and the shape and atoms relaxed, in the same magnetic order, the pressure changes by +1.01 and −0.85 GPa, which is a bulk modulus of 46.5 GPa. Each 1% of volume changes a by 0.43% and c by 0.13%.", "The integral of the spin density's size, which is 0.29 μB per atom, changes by −0.12% when squeezed and by +0.32% when stretched, so d ln m/d ln V is 0.11.", "The remaining notes are on the crystal's structure and ground state.", "The ground state's bands, in r²SCAN, touch or overlap only slightly, and that functional can close a real gap.", "The ground state leaves out spin–orbit coupling, which is strong on Ru, and can change or remove the moments, and with them the order and any gap."]}, "run_times": {"this_property": ["r²SCAN relaxation in a fixed cell, 7 runs (28 atoms, 144 k-points, spin-polarised): from 48 s (1 step) to 1.9 min (4 steps) on 16 vCPUs (AMD EPYC), summing to 9.8 min."]}}